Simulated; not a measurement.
{"title": "HCl replacing OH on (*O)₃Si(OH), on amorphous SiO₂ with 1.4 free OH per nm², at site 1", "sort": "exchange of an end group", "process": "chemical etching, by neutral molecules or atoms in a vacuum, with no ions, light or solvent", "equation": "(*O)₃Si(OH) + HCl(g) → (*O)₃SiCl + H₂O(g)", "notation": "A star marks an atom that is bound to the rest of the solid, a dot a dangling bond, and (g) one molecule or atom in the gas.", "surface": "amorphous SiO₂ with 1.4 free OH per nm². The values are those of this slab's site 1 alone, and a glass's other sites can differ widely, even with the same formula.", "molecules": ["HCl, hydrogen chloride"], "series": [{"series": "A molecule breaks one of a surface atom's bonds (the proton's relay: none; the surface: amorphous SiO₂ with 1.4 free OH per nm²; the site: 1; the bond: to OH; the atom's end groups: (OH); the atom's bonds to the solid: 3)", "what_changes": "the etchant", "here": "HCl"}, {"series": "A molecule breaks one of a surface atom's bonds (the etchant: HCl; the proton's relay: none; the atom's end groups: (OH); the atom's bonds to the solid: 3; the kind of bond: an end group's)", "what_changes": "the surface and its site", "here": "amorphous SiO₂ with 1.4 free OH per nm²; site 1; (*O)₃Si(OH); bond to OH"}], "method": {"slab": "The slab was cut from a glass that the learned potential PET-MAD-S 1.6 quenched from the melt, and that r²SCAN+rVV10 relaxed to zero stress. Its lower part is held, and the cut bonds there are capped with H or OH. That potential chose which silanols to condense, and annealed the top, and r²SCAN+rVV10 then chose among several forms. For this record DFT relaxed all but the 34 held atoms of the slab's 95 (Si₂₉H₈O₅₈), in a periodic cell of 12.05 by 12.04 Å at 91° (1.45 nm²) that is 27.5 Å high. The cell's sides and the held atoms' places were set beforehand, with our DFT code, another plane-wave PAW code.", "dft": "Plane-wave PAW DFT in VASP 6.6.1, with a cutoff of 500 eV, the Γ point alone, Gaussian smearing of 0.01 eV and a dipole correction. Each gas is one molecule in a box, at the same cutoff. The PAW datasets are VASP's Cl_h, H_GW, O_GW_new and Si, whose projectors are applied in real space on slabs. Structures were converged on r²SCAN+rVV10's own forces, to 0.03 eV/Å unless a doubt says otherwise, by our optimiser, in which a learned potential only chooses the next point. Each energy is then a single point from a fresh start, with its total moment held at a whole number. Where a closed shell on a slab had orbitals that polarise easily, or a narrow gap, a start with opposed moments was tried too, and a triplet if that won, if the gap was narrow or, in r²SCAN+rVV10, if one atom had filled and empty levels close together. A molecule with a small gap was tried at other total moments. Other methods began from r²SCAN+rVV10's moments, and on a slab kept an open shell's total. The lowest state is given, and that search can miss a lower one. The values in HSE06-D3(BJ), rev-vdW-DF2 and RPBE are such single points on r²SCAN+rVV10's structures, and not those methods' own minima or saddles. RPBE has no dispersion term, so can put a state that dispersion binds, as it does a large adsorbed molecule, far too high. Short launches in RPBE start each run, seed its spins, and print the charges of r²SCAN+rVV10's orbitals, which they then hold still. Their energies and forces, of which VASP can warn, aren't used. HSE06's exact exchange is on VASP's coarser grid (PRECFOCK = Fast), which by an estimate puts about 1% of such cases off by 0.02 to 0.05 eV, or over 10% of a small value.", "search": "Paths were searched with the potential PET-MAD (PET-MAD-S 1.6, learned from r²SCAN without spin), with D3(BJ) added. From 1 choice of reacting atoms it relaxed 179 poses with the bonds half made, tried to climb from 26 of them to saddles, and drove the bonds from 16 other starts, and found 21 paths, repeats included. 5 of the lowest paths were then tried in DFT. The record gives one that runs downhill from the gas if there is one, and otherwise the lowest, preferring those without side reactions. Each saddle has a negative curvature in DFT, and was followed down on both sides. A lower path, or another reaction altogether, may exist. Any barrier between the gas and the path's start wasn't searched for in DFT. Beside those counts, a second search from 39 new starts, with another learned potential, offered DFT one further path. The lowest product was also sought by a second search, from new starts. DFT also relaxed an adsorbed form that an earlier search had met on this surface, for this step or another. That gave the adsorbed complex.", "zero_point_terms": "They are harmonic, from the vibrations of 8 atoms at and around the reacting bonds, with all the others held. DFT's are from central differences of 0.03 Å, which soften the turning of an X–H, so that a free H₂'s or HF's reads up to about 200i cm⁻¹. "}, "known_errors": ["Where 17 saddles from the same search were set against experiments, mostly for small molecules on silicon and metals, r²SCAN+rVV10's energy from the gas was off by 0.38 eV on average (70% of their mean size), and too low in 16. Against seven measured activation energies of eliminations from silanes, halodisilanes and germanes in the gas, r²SCAN+rVV10 with zero-point terms was off by 0.18 eV on average (8%), and missed our mark on the changes between like reactions (0.28 eV off, or about 100% of their mean size). On those molecules ωB97M-V (7%) and CCSD(T) (5%) met our marks. The highest step of one atom's removal didn't predict the measured activation energies of eight whole etches of Si and SiO₂, and missed our mark. Three of those, all by halogens or their atoms, had a stage for which no path to a stable product was found, and the other five were off by 0.8 eV on average (about 80%). These checks, and any counts of repeated searches, are from calculations in our DFT code, another code. The quickest 26 of 28 steps that were searched afresh in both codes had the same sort of outcome, though in one a search found only a part of the path. Their r²SCAN+rVV10 barriers and other energies differed by a mean 0.018 eV (under 2%), and by at most 0.05 eV but for two reaction energies (0.13 and 0.28 eV), whose searches probably found different products. The other 2 weren't compared.", "In a random 44 steps with a whole barrier, a harder search from another seed moved that by a mean 0.04 eV (3%), and lowered no highest saddle by over 0.05 eV, but in two it found only a barrier 0.3 or 0.5 eV (5 or 48%) higher. Of eight with a partial or stray path, it lowered one by 1.05 eV (75% of those barriers' mean). Of 11 with no barrier, it gave a saddle in one. ", "Energies are electronic ones, extrapolated to no smearing, with no zero-point, thermal or entropy terms and no spin–orbit coupling. They hold for this slab and coverage, and the slab's size wasn't varied for this case."], "doubts": ["This is one patch of 1.5 nm² of one glass, whose sites differ from each other and from other patches'. It has strained small rings, and hollows about 5 Å deep. Its two silanols are a vicinal pair, with no hydrogen bond. One top Si is strongly flattened, and may be unusually reactive."], "reacting_bonds": {"mechanism_searched": "The reacting Si atom gains Cl, and the O atom from which it parts gains H.", "site_and_mechanism": "directly", "bonds_to_form": ["Si79–Cl96", "O94–H97"], "bonds_to_break": ["Cl96–H97", "Si79–O94"]}, "outcome": "Two saddles were found on the path.", "values": [{"quantity": "barrier", "definition": "The energy of saddle 1 less that of the adsorbed complex. It's the path's largest rise from a minimum to a later saddle. The path itself starts 0.30 eV above the latter, and no barrier between those two was calculated.", "eV": {"r²SCAN+rVV10": 1.19, "HSE06-D3(BJ)": 1.21, "rev-vdW-DF2": 1.17, "RPBE": 0.93}, "agreement": "The slab's 3 methods with dispersion span 0.04 eV, or 3% of r²SCAN+rVV10's value.", "zero_point_term_to_add_eV": {"r²SCAN+rVV10": 0.02}}, {"quantity": "saddle's energy from the gas", "definition": "The energy of saddle 1 less that of the reactants apart. It's negative where the saddle lies below the gas's level.", "eV": {"r²SCAN+rVV10": 0.69, "HSE06-D3(BJ)": 0.72, "rev-vdW-DF2": 0.7, "RPBE": 1.07}, "agreement": "The slab's 3 methods with dispersion agree on the sign, and span 0.03 eV, or 4% of r²SCAN+rVV10's value. RPBE, without dispersion, has the same sign as r²SCAN+rVV10.", "zero_point_term_to_add_eV": {"r²SCAN+rVV10": 0.08}}, {"quantity": "reverse barrier", "definition": "The energy of saddle 1 less that of the path's end. It's the largest such rise on the way back from the path's end.", "eV": {"r²SCAN+rVV10": 0.77, "HSE06-D3(BJ)": 0.69, "rev-vdW-DF2": 0.68, "RPBE": 0.32}, "agreement": "The slab's 3 methods with dispersion span 0.09 eV, or 12% of r²SCAN+rVV10's value.", "zero_point_term_to_add_eV": {"r²SCAN+rVV10": -0.08}}, {"quantity": "largest rise", "definition": "Each method's own largest rise from one state to a later one, between the reactants and the products, among the states that it calculated. In r²SCAN+rVV10 it's from the adsorbed complex to saddle 1.", "eV": {"r²SCAN+rVV10": 1.19, "HSE06-D3(BJ)": 1.21, "rev-vdW-DF2": 1.17, "RPBE": 1.07}, "agreement": "The slab's 3 methods with dispersion span 0.04 eV, or 3% of r²SCAN+rVV10's value.", "zero_point_term_to_add_eV": {"r²SCAN+rVV10": 0.02}}, {"quantity": "adsorption energy", "definition": "The energy of the adsorbed complex less that of the reactants apart. It's negative where the gas binds, before it reacts. Only places near the reacting sites were searched.", "eV": {"r²SCAN+rVV10": -0.5, "HSE06-D3(BJ)": -0.48, "rev-vdW-DF2": -0.47, "RPBE": 0.14}, "agreement": "The slab's 3 methods with dispersion agree on the sign, and span 0.03 eV, or 6% of r²SCAN+rVV10's value. RPBE, without dispersion, has the opposite sign to r²SCAN+rVV10.", "zero_point_term_to_add_eV": {"r²SCAN+rVV10": 0.06}}, {"quantity": "reaction energy", "definition": "The energy of the products apart less that of the reactants apart. It's negative where the step releases energy. The surface after was relaxed from this path's end, and may not be in its lowest form.", "eV": {"r²SCAN+rVV10": 0.15, "HSE06-D3(BJ)": 0.07, "rev-vdW-DF2": 0.11, "RPBE": 0.1}, "agreement": "The slab's 3 methods with dispersion agree on the sign, and span 0.08 eV, or 53% of r²SCAN+rVV10's value. RPBE, without dispersion, has the same sign as r²SCAN+rVV10.", "zero_point_term_to_add_eV": {"r²SCAN+rVV10": 0.05}}, {"quantity": "reaction energy before anything leaves", "definition": "The energy of the path's end less that of the reactants apart.", "eV": {"r²SCAN+rVV10": -0.08, "HSE06-D3(BJ)": 0.03, "rev-vdW-DF2": 0.02, "RPBE": 0.75}, "agreement": "The slab's 3 methods with dispersion lie on both sides of zero, and span 0.11 eV. RPBE, without dispersion, has the opposite sign to r²SCAN+rVV10.", "zero_point_term_to_add_eV": {"r²SCAN+rVV10": 0.17}}, {"quantity": "desorption energy of what leaves", "definition": "The energy of the products apart less that of the path's end. It includes the surface's relaxation afterwards, and no barrier to it was searched for.", "eV": {"r²SCAN+rVV10": 0.23, "HSE06-D3(BJ)": 0.04, "rev-vdW-DF2": 0.08, "RPBE": -0.66}, "agreement": "The slab's 3 methods with dispersion agree on the sign, and span 0.19 eV, or 83% of r²SCAN+rVV10's value. RPBE, without dispersion, has the opposite sign to r²SCAN+rVV10.", "zero_point_term_to_add_eV": {"r²SCAN+rVV10": -0.12}}], "rate_constants": {"about": "log₁₀ of rates in s⁻¹ over one saddle at one site, by harmonic transition-state theory. Each takes its method's energies, and r²SCAN+rVV10's quantum vibrations of the atoms that the zero-point terms cover, with those under 50 cm⁻¹ raised to that. The spread is that of the methods with dispersion. It isn't the whole error, since tunnelling, other paths, anharmonic motion and the other atoms' entropy are left out. None is given where a barrier is too low for the theory, or from a molecule that the method binds by under 3kT. They haven't been checked against measurements, and aren't rates of growth or etching.", "tables": [{"of": "From the gas over saddle 1. It's for a free site and an ideal gas at 1 Torr, and holds while adsorbed molecules mostly desorb again. None is given where they would mostly fill the site.", "rates": [{"celsius": 25, "log10_per_second": {"r²SCAN+rVV10": -10.3, "HSE06-D3(BJ)": -10.9, "rev-vdW-DF2": -10.6, "RPBE": -16.8}, "spread_in_decades": 0.6}, {"celsius": 250, "log10_per_second": {"r²SCAN+rVV10": -4.9, "HSE06-D3(BJ)": -5.2, "rev-vdW-DF2": -5.0, "RPBE": -8.6}, "spread_in_decades": 0.3}, {"celsius": 600, "log10_per_second": {"r²SCAN+rVV10": -1.9, "HSE06-D3(BJ)": -2.1, "rev-vdW-DF2": -2.0, "RPBE": -4.1}, "spread_in_decades": 0.2}]}, {"of": "From the adsorbed complex over saddle 1. The molecule can desorb instead, so this doesn't rank gases by how readily they react. ", "rates": [{"celsius": 25, "log10_per_second": {"r²SCAN+rVV10": -8.0, "HSE06-D3(BJ)": -8.3, "rev-vdW-DF2": -7.7, "RPBE": null}, "spread_in_decades": 0.6}, {"celsius": 250, "log10_per_second": {"r²SCAN+rVV10": 0.9, "HSE06-D3(BJ)": 0.7, "rev-vdW-DF2": 1.0, "RPBE": null}, "spread_in_decades": 0.3}, {"celsius": 600, "log10_per_second": {"r²SCAN+rVV10": 5.5, "HSE06-D3(BJ)": 5.4, "rev-vdW-DF2": 5.6, "RPBE": null}, "spread_in_decades": 0.2}]}, {"of": "Backwards from the path's end over saddle 1. The molecule can desorb instead, so this doesn't rank gases by how readily they react.", "rates": [{"celsius": 25, "log10_per_second": {"r²SCAN+rVV10": 1.3, "HSE06-D3(BJ)": null, "rev-vdW-DF2": null, "RPBE": null}}]}]}, "notes": ["A separate search over sites and conformers found no product of this equation alone that lies more than 0.05 eV below this path's."], "states": {"about": "All of these are r²SCAN+rVV10's, unless a key names another method. An atom's number is its place in the cell, and a bonded neighbour is any atom within about 1.3 times the sum of the covalent radii, which at a saddle can be a mere contact. Energies count from the surface before the step, with any arriving gas far away. An imaginary wavenumber is from DFT's curvature along a direction that the optimiser's model gave, so its size is roughly a lower limit. Stiff vibrations are the harmonic ones above 1300 cm⁻¹, of the atoms around the reacting bonds alone. A slab's gap and edges are those of the whole thin slab at its k-points, surface states and underside included, so they aren't the material's own. Where a molecule has no bound empty level, its LUMO is a state of its box. The dipole is the whole cell's, and is positive where its positive end is on top. Bader's charges are from VASP's smooth valence density, in basins that critic2 found, and in tests lay up to 0.23 e from those of our DFT code (about 6% of Si's, and 10% of H's). ", "in_order": [{"state": "the surface before the step", "is": "a minimum", "lengths_Å": {"Si79–O94": 1.62}, "stiff_vibrations_per_cm": [3847], "bonded_neighbours_Å": {"Si79": "O94 1.62, O70 1.63, O68 1.65, O80 1.66", "O94": "H95 0.96, Si79 1.62"}, "bader_charges_e": {"Si79": 3.23, "O94": -1.46}, "gap_eV": {"r²SCAN+rVV10": 5.78, "HSE06-D3(BJ)": 6.89}, "band_edges_from_the_vacuum_eV": {"r²SCAN+rVV10": {"highest_filled": -8.0, "lowest_empty": -2.22}, "HSE06-D3(BJ)": {"highest_filled": -8.95, "lowest_empty": -2.05}}, "dipole_e_Å": -0.42}, {"state": "the arriving gas", "is": "a molecule of HCl", "lengths_Å": {"Cl96–H97": 1.28}, "stiff_vibrations_per_cm": [2979], "bonded_neighbours_Å": {"Cl96": "H97 1.28", "H97": "Cl96 1.28"}, "bader_charges_e": {"Cl96": -0.3, "H97": 0.3}, "homo_lumo_gap_eV": {"r²SCAN+rVV10": 7.79, "HSE06-D3(BJ)": 8.3}}, {"state": "the adsorbed complex", "is": "a minimum off the path, the lowest that was found with the gas whole, which may lie at another site", "energy_eV": -0.5, "lengths_Å": {"Cl96–H97": 1.33, "H97–O65": 1.62, "Cl96–H95": 2.29}, "stiff_vibrations_per_cm": [2236, 3668], "bonded_neighbours_Å": {"O65": "Si47 1.60, Si71 1.76", "H95": "O94 0.97", "Cl96": "H97 1.33", "H97": "Cl96 1.33"}, "bader_charges_e": {"O65": -1.59, "H95": 0.68, "Cl96": -0.45, "H97": 0.42, "sum over the atoms from the gas": -0.03}, "gap_eV": {"r²SCAN+rVV10": 5.7, "HSE06-D3(BJ)": 6.83}, "dipole_e_Å": -0.77, "other_bonds_since_the_reactants": "O50–Si71 formed"}, {"state": "the path's start", "is": "a minimum", "energy_eV": -0.2, "lengths_Å": {"Si79–Cl96": 3.97, "O94–H97": 1.9, "Cl96–H97": 1.3, "Si79–O94": 1.64}}, {"state": "saddle 1", "is": "a saddle", "energy_eV": 0.69, "lengths_Å": {"Si79–Cl96": 2.52, "O94–H97": 1.07, "Cl96–H97": 1.77, "Si79–O94": 1.79}, "angles_deg": {"H97–Cl96–Si79": 57, "O94–Si79–Cl96": 73, "Cl96–H97–O94": 134, "Si79–O94–H97": 95}, "imaginary_wavenumber_per_cm": 217, "stiff_vibrations_per_cm": [1335, 2273, 3707], "bonded_neighbours_Å": {"Si79": "O70 1.62, O80 1.65, O68 1.68, O94 1.79, Cl96 2.52", "O94": "H95 0.97, H97 1.07, Si79 1.79", "Cl96": "Si79 2.52", "H97": "O94 1.07"}, "bader_charges_e": {"Si79": 3.2, "O94": -1.4, "Cl96": -0.7, "H97": 0.65}, "gap_eV": {"r²SCAN+rVV10": 4.91, "HSE06-D3(BJ)": 5.77}, "dipole_e_Å": -0.53}, {"state": "intermediate 1", "is": "a minimum", "energy_eV": 0.57, "lengths_Å": {"Si79–Cl96": 2.2, "O94–H97": 0.97, "Cl96–H97": 2.36, "Si79–O94": 1.87}}, {"state": "saddle 2", "is": "a saddle", "energy_eV": 0.66, "lengths_Å": {"Si79–Cl96": 2.16, "O94–H97": 0.97, "Cl96–H97": 2.38, "Si79–O94": 2.01}, "angles_deg": {"H97–Cl96–Si79": 69, "O94–Si79–Cl96": 80, "Cl96–H97–O94": 97, "Si79–O94–H97": 114}, "stiff_vibrations_per_cm": [1550, 3629, 3745], "bonded_neighbours_Å": {"Si79": "O70 1.63, O80 1.70, O68 1.70, O94 2.01, Cl96 2.16", "O94": "H97 0.97, H95 0.97, Si79 2.01", "Cl96": "Si79 2.16", "H97": "O94 0.97"}, "bader_charges_e": {"Si79": 3.17, "O94": -1.39, "Cl96": -0.75, "H97": 0.71}, "gap_eV": {"r²SCAN+rVV10": 5.36, "HSE06-D3(BJ)": 6.27}, "dipole_e_Å": -0.37}, {"state": "the path's end", "is": "a minimum", "energy_eV": -0.08, "lengths_Å": {"Si79–Cl96": 2.05, "O94–H97": 0.97, "Cl96–H97": 2.69, "Si79–O94": 3.02}, "stiff_vibrations_per_cm": [1609, 3605, 3758], "bonded_neighbours_Å": {"Si79": "O70 1.61, O80 1.65, O68 1.66, Cl96 2.05", "O94": "H97 0.97, H95 0.97", "Cl96": "Si79 2.05", "H97": "O94 0.97"}, "bader_charges_e": {"Si79": 3.17, "O94": -1.33, "Cl96": -0.76, "H97": 0.67}, "gap_eV": {"r²SCAN+rVV10": 5.74, "HSE06-D3(BJ)": 6.85}, "dipole_e_Å": -0.36}, {"state": "the surface after the step", "is": "a minimum", "lengths_Å": {"Si79–Cl96": 2.04}, "bonded_neighbours_Å": {"Si79": "O70 1.62, O68 1.64, O80 1.66, Cl96 2.04", "Cl96": "Si79 2.04"}, "bader_charges_e": {"Si79": 3.17, "Cl96": -0.76}, "gap_eV": {"r²SCAN+rVV10": 5.79, "HSE06-D3(BJ)": 6.89}, "band_edges_from_the_vacuum_eV": {"r²SCAN+rVV10": {"highest_filled": -7.95, "lowest_empty": -2.17}, "HSE06-D3(BJ)": {"highest_filled": -8.9, "lowest_empty": -2.01}}, "dipole_e_Å": -0.4}, {"state": "the leaving gas", "is": "a molecule of H₂O", "lengths_Å": {"O94–H97": 0.96}, "stiff_vibrations_per_cm": [1636, 3783, 3886], "bonded_neighbours_Å": {"O94": "H97 0.96, H95 0.96", "H97": "O94 0.96"}, "bader_charges_e": {"O94": -1.24, "H97": 0.62}, "homo_lumo_gap_eV": {"r²SCAN+rVV10": 7.2, "HSE06-D3(BJ)": 7.96}}]}, "structures": {"about": "Positions in Å of the reacting groups and the atoms that hold them, with the vacuum along +z. The minima and saddles are r²SCAN+rVV10's. The slab is periodic in its plane, so two bonded atoms may be printed a cell apart.", "the path's start": "O68 11.75 6.09 13.35; O70 9.81 6.09 15.11; Si79 11.41 6.35 14.93; O80 12.14 7.77 15.37; O94 12.18 5.25 15.88; H95 11.81 4.36 15.88; Cl96 11.59 6.07 18.89; H97 12.01 5.76 17.71", "saddle 1": "O68 11.82 6.12 13.47; O70 9.85 5.97 14.98; Si79 11.41 6.39 15.07; O80 12.24 7.79 15.39; O94 12.35 5.00 15.69; H95 12.16 4.15 15.27; Cl96 11.06 6.31 17.57; H97 12.00 5.08 16.70", "saddle 2": "O68 11.81 6.15 13.48; O70 9.79 6.14 15.06; Si79 11.42 6.29 15.13; O80 12.23 7.76 15.37; O94 11.81 4.31 15.02; H95 12.34 4.02 14.27; Cl96 11.68 5.83 17.22; H97 12.11 3.93 15.86", "the path's end": "O68 11.76 6.16 13.44; O70 9.79 6.36 15.19; Si79 11.38 6.50 15.02; O80 12.17 7.88 15.43; O94 10.07 4.04 13.88; H95 10.69 4.62 13.42; Cl96 12.23 5.03 16.18; H97 10.57 3.63 14.60"}, "run_times": ["search for the step's paths with the learned potential PET-MAD and D3(BJ) (97 atoms): 3,196 s on 16 vCPUs (AMD EPYC).", "starts for a second search with the learned potential PET-MAD and D3(BJ) (97 atoms): 358 s on 8 vCPUs (Intel Xeon).", "searches for saddles and their ends with a learned potential, and not DFT (97 atoms): 91 s on one shared H100.", "single points on a second search's paths with the learned potential PET-MAD and D3(BJ) (97 atoms): 75 s on 4 vCPUs (Intel Xeon).", "search for the lowest product with the learned potential PET-MAD and D3(BJ) (97 atoms): 212 s on 16 vCPUs (AMD EPYC).", "first guesses at the step's saddles with the learned potential PET-MAD and D3(BJ) (97 atoms): 536 s on 16 vCPUs (AMD EPYC).", "relaxations with a learned potential, and not DFT (94 atoms): 23 s on one shared H100.", "checks of the proposed structures with the learned potential PET-MAD and D3(BJ) (97 atoms): 26 s on 8 vCPUs (Intel Xeon).", "single points of a molecule or a capped cluster in HSE06-D3(BJ), ωB97M-V, r²SCAN+rVV10, in a triple-zeta basis, in PySCF, 2 runs (2 to 3 atoms): 6 to 9 s each on 8 vCPUs (AMD EPYC, Intel Xeon)."]}